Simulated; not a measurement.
{"formula": "InAlSb2", "space_group": "R3m", "property": "Seebeck coefficient against doping and temperature", "of": {"carriers": "electrons"}, "method": {"name": "Boltzmann equation at a constant relaxation time, on r²SCAN's bands with spin–orbit coupling and without rVV10", "program": "The DFT code and BoltzTraP2 26.3.1", "known_error": "In our tests on 18 doped crystals with gaps under 1 eV in r²SCAN, it missed 76 measured coefficients by 24 μV/K in the median, and nine in ten by under 100."}, "notes": ["BoltzTraP2 interpolated the bands from 307 k-points that symmetry leaves distinct, and misses further points near the edges by about 1 meV.", "Each mass is that of one parabolic band with as many electrons and the same conductivity or Seebeck coefficient. Those are of the electrons alone, and count the undoped crystal's own among them.", "The values without an axis are for grains of all orientations side by side.", "While one sign of carrier conducts, the coefficient depends on how the relaxation time changes with energy, and not on its length. The second set of values has scattering in proportion to the density of states, which in doped crystals missed measurements by more, nearly always falling short, and sometimes had the wrong sign.", "Doping only moves the Fermi level in the static crystal's bands, which is crude at 10²¹ per cm³. Phonon drag and polarons are left out, and whether the crystal can be so doped or so heated isn't calculated.", "The remaining notes are on the crystal's structure and ground state.", "Without spin–orbit coupling, a narrow gap in r²SCAN+rVV10 of a compound of Sb, Te, Hg or Tl can be too wide as well as too narrow.", "With spin–orbit coupling a gap in r²SCAN+rVV10 is usually too narrow, so it needn't be nearer the real one than the gap without."], "caution": "Some of these results are doubtful; see the notes after them.", "structure": {"cell": {"a": 4.48, "c": 21.959}, "sites": [["In", "3a", 0, 0, 0], ["Al", "3a", 0, 0, 0.4989], ["Sb", "3a", 0, 0, 0.1285], ["Sb", "3a", 0, 0, 0.6199]], "relaxed_in": "r²SCAN+rVV10", "starting_structure": "a calculated one from the Alexandria database"}, "values": {"net_doping_per_cm3": [1e+18, 1e+19, 1e+20, 1e+21], "seebeck_coefficient_microvolt_per_K": {"300 K": [-365, -205, -83, -33], "600 K": [-508, -317, -156, -68], "900 K": [-510, -394, -218, -103]}, "seebeck_coefficient_with_scattering_by_density_of_states_microvolt_per_K": {"300 K": [-172, -49, -31, -6], "600 K": [-337, -161, -63, -12], "900 K": [-362, -245, -101, -23]}, "seebeck_coefficient_by_axis_microvolt_per_K": {"a": {"300 K": [-355, -202, -87, -34], "600 K": [-511, -321, -163, -70], "900 K": [-502, -401, -225, -105]}, "c": {"300 K": [-385, -212, -75, -30], "600 K": [-503, -310, -142, -65], "900 K": [-526, -380, -202, -99]}}, "conductivity_over_relaxation_time_1e18_per_ohm_m_s": {"300 K": [0.19, 1.7, 13, 88], "600 K": [0.14, 1.4, 12, 86], "900 K": [0.14, 1.2, 11, 84]}, "conductivity_over_relaxation_time_by_axis_1e18_per_ohm_m_s": {"a": {"300 K": [0.19, 1.6, 13, 97], "600 K": [0.14, 1.4, 12, 95], "900 K": [0.15, 1.2, 12, 92]}, "c": {"300 K": [0.18, 1.8, 14, 69], "600 K": [0.15, 1.4, 12, 68], "900 K": [0.14, 1.2, 10, 67]}}, "undoped_seebeck_coefficient_microvolt_per_K": {"600 K": -253, "900 K": -201}, "undoped_seebeck_coefficient_with_scattering_by_density_of_states_microvolt_per_K": {"600 K": -205, "900 K": -114}, "undoped_seebeck_coefficient_by_axis_microvolt_per_K": {"a": {"600 K": -152, "900 K": -148}, "c": {"600 K": -531, "900 K": -344}}, "undoped_conductivity_over_relaxation_time_1e18_per_ohm_m_s": {"600 K": 0.0029, "900 K": 0.067}, "undoped_conductivity_over_relaxation_time_by_axis_1e18_per_ohm_m_s": {"a": {"600 K": 0.0032, "900 K": 0.074}, "c": {"600 K": 0.0023, "900 K": 0.055}}, "undoped_carriers_of_each_sign_per_cm3": {"600 K": 1.3e+16, "900 K": 3.5e+17}, "fermi_level_above_the_conduction_band_bottom_eV": {"300 K": [-0.01, 0.05, 0.17, 0.45], "600 K": [-0.13, -0.01, 0.15, 0.43], "900 K": [-0.28, -0.1, 0.1, 0.41]}, "conductivity_mass_in_electron_masses": {"300 K": [0.15, 0.17, 0.21, 0.32], "600 K": [0.2, 0.2, 0.23, 0.33], "900 K": [0.23, 0.23, 0.25, 0.34]}, "seebeck_mass_in_electron_masses": {"300 K": [0.37, 0.47, 0.62, 1.1], "600 K": [0.56, 0.58, 0.7, 1.2], "900 K": [0.71, 0.72, 0.8, 1.2]}, "highest_power_factor_over_relaxation_time_1e10_W_per_m_K2_s": {"300 K": 9.8, "600 K": 40, "900 K": 89}, "doping_at_that_power_factor_per_cm3": {"300 K": 5e+20, "600 K": 1e+21, "900 K": 1e+21}, "seebeck_coefficient_at_that_power_factor_microvolt_per_K": {"300 K": -45, "600 K": -68, "900 K": -103}, "with_a_coefficient_of_at_least_100_microvolt_per_K": {"highest_power_factor_over_relaxation_time_1e10_W_per_m_K2_s": {"300 K": 9.2, "600 K": 35}, "doping_at_that_power_factor_per_cm3": {"300 K": 6e+19, "600 K": 3e+20}, "seebeck_coefficient_at_that_power_factor_microvolt_per_K": {"300 K": -102, "600 K": -101}}, "gap_of_these_bands_eV": 0.72}, "ground_state": {"method": "r²SCAN+rVV10", "program": "dft", "energy_above_hull_meV_per_atom": 15, "magnetic_order": "none"}, "notes_on_the_results": {"notes": ["The undoped crystal's own electrons and holes change the coefficient by 10 μV/K or more up to 10¹⁸ per cm³ at 900 K, and the second set's often at heavier doping and lower temperature too. Those values hang on the gap, and on giving electrons and holes the same relaxation time. r²SCAN usually makes a gap too narrow. HSE06 gives these bands a gap of 0.91 eV.", "The bands have a gap of 0.72 eV, against a gap of 0.95 eV without spin–orbit coupling.", "Within 0.3 eV of their bottom, the conduction bands have minima at Γ (one valley), at the zone-boundary point k = (0, 0.5, 1) (3 valleys, 0.05 eV higher) and at Γ (one valley, 0.24 eV higher). Here k is in the reciprocal axes of the conventional cell. Valleys with a barrier of under 15 meV between them count as one.", "The undoped values hang on the gap, and the coefficient above all on the assumption that electrons and holes have the same relaxation time. At 600 K they hold only for a perfect crystal, since a real one's defects can outnumber so few carriers. At 300 K the gap is too wide for the sums to give them.", "The highest power factor is sought among the dopings of 10¹⁷ to 10²¹ per cm³ that give the coefficient the carriers' own sign, and leave the Fermi level within 0.5 eV of the gap. At 600 and 900 K it is still rising at one of those limits. At 300 and 600 K its coefficient is under 100 μV/K in size, so the carriers' own conduction of heat would leave a poor thermoelectric.", "The remaining notes are on the crystal's structure and ground state.", "The crystal lies 15 meV per atom above another structure of this formula, one from Alexandria in space group I-42d."]}, "run_times": {"this_property": ["r²SCAN single point, 2 runs (4 atoms): 4 s (108 k-points) and 7 s (338 k-points) on 4 vCPUs (AMD EPYC).", "r²SCAN single point with band energies, 2 runs (4 atoms, 196 k-points): 6 s (bands at 3 k-points) and 10 s (bands at 98 k-points) on 4 vCPUs (AMD EPYC).", "r²SCAN+SOC single point with band energies, 2 runs (4 atoms, 196 k-points): 13 s (bands at 32 k-points) and 20 s (bands at 42 k-points) on 4 vCPUs (AMD EPYC).", "r²SCAN+SOC single point with band energies, 2 runs (4 atoms, 196 k-points): 15 s (bands at 133 k-points) and 17 s (bands at 132 k-points) on 16 vCPUs (AMD EPYC).", "BoltzTraP2, band interpolation and Boltzmann transport (4 atoms, 12 bands, 307 irreducible k-points): 17 s on 4 vCPUs (Intel Xeon).", "BoltzTraP2, band interpolation and search for valleys (4 atoms, 12 bands, 307 irreducible k-points): 18 s on 4 vCPUs (Intel Xeon).", "Together these used 15 vCPU-minutes."]}}